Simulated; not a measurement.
{"formula": "Nb5N6", "space_group": "P6_3/mcm", "property": "phonon-limited electrical resistivity", "method": {"name": "Harmonic phonons and their coupling to the electrons by linear response in r²SCAN, without spin–orbit coupling, and then the Boltzmann equation, whose result our own script scales to the converged plasma energy", "program": "dft", "known_error": "In our tests it gave 0.35 to 1.6 times the measured resistivities of 37 compounds, and typically 0.85 times."}, "notes": ["The mesh of phonons stands for a supercell 16 Å wide. The electrons' smearing of 0.4 eV, with which the phonons were calculated, can hide a weak charge-density wave. For the sums over the Fermi surface, the phonons and their coupling were interpolated onto a much denser mesh.", "The resistivity that is given without an axis is the inverse of the conductivity's mean over directions, the mean free path is a mean too, and the plasma energy a root mean square.", "In our tests on 20 superconductors, λ in r²SCAN was typically 1.5 times the value inferred from experiment."], "caution": "Some of these results are doubtful; see the notes after them.", "structure": {"cell": {"a": 5.21, "c": 10.405}, "sites": [["Nb", "4d", "1/3", "2/3", 0], ["Nb", "6g", 0.3244, 0, 0.25], ["N", "12k", 0.3414, 0, 0.6221]], "relaxed_in": "r²SCAN", "starting_structure": "a measured one from the Crystallography Open Database"}, "values": {"resistivity_300K_microohm_cm": 150, "resistivity_by_axis_300K_microohm_cm": {"a": 160, "c": 140}, "resistivity_rise_300K_percent_per_K": 0.42, "resistivity_77K_microohm_cm": 17, "resistivity_of_8nm_wire_along_best_of_three_axes_300K_microohm_cm": 150, "current_weighted_mean_free_path_300K_nm": 1.4, "drude_lifetime_300K_fs": 4.0, "electronic_thermal_conductivity_by_wiedemann_franz_300K_W_per_m_K": 4.7, "plasma_energy_eV": 2.8, "plasma_energy_by_axis_eV": {"a": 2.6, "c": 3.2}, "root_mean_square_fermi_speed_1e6_m_per_s": 0.28, "states_of_both_spins_at_fermi_level_per_eV_per_atom": 0.43, "electron_phonon_coupling_lambda": 1.17, "transport_electron_phonon_coupling": 1.19, "phonon_energy_below_which_half_of_the_transport_coupling_lies_meV": 22, "phonon_energy_below_which_half_of_the_resistivity_at_77K_lies_meV": 18}, "ground_state": {"method": "r²SCAN", "program": "dft", "energy_above_hull_meV_per_atom": 0, "magnetic_order": "none"}, "notes_on_the_results": {"notes": ["In μΩ cm, the resistivity is 1207 times the transport coupling, λ_tr, over the square of the plasma energy in eV, times 0.87 for how fully 300 K excites the phonons, and times 0.99 for the rest: the current favours the states that scatter least, and the bands change within kT of the Fermi level. The rise with temperature and the value at 77 K are by Ziman's formula, which at 77 K lay 10 to 80% above the full Boltzmann equation in our tests.", "The mean free path is so short that a real crystal's resistivity would begin to saturate, below the value given. The wire is a square one along c, the best of three directions at right angles, whose walls scatter every electron diffusely. Wires in other directions may differ: in our two tests on cubic metals, they gave up to 7% more in NiAl, and about twice as much in ReO₃.", "The mean free path isn't scaled to the converged plasma energy, and its convergence with the mesh for the Fermi surface wasn't checked. With an eighth of the points on the mesh for the Fermi surface, the resistivity comes out 9% higher, and changes by up to 14% along single directions, and the wire's differs by 2%. That is usually mostly the coarser mesh's own error, and no error bar. The full mesh's density of states is within 3% of the converged one. The phonons' own mesh wasn't refined. At q = (0.5, 0, 0) and q = (0.5, 0, 0.5) in the reciprocal axes of the cell that is given, where a distortion would double the primitive cell, the phonons are merely interpolated, so an instability there could be missed.", "The Fermi level lies on a narrow peak, where the density of states is 26% above its mean over about 0.2 eV either way. The smeared phonons don't feel that peak, and scattering would wash it out, so λ may be too high."]}, "run_times": {"this_property": ["r²SCAN single point, 2 runs (22 atoms): 8 s (75 k-points) and 29 s (500 k-points) on 4 vCPUs (Intel Xeon 6975P-C).", "r²SCAN relaxation (22 atoms, 196 k-points, 2 steps): 12 s on 4 vCPUs (AMD EPYC 9R45).", "r²SCAN DFPT electron–phonon coupling with its ground state, Boltzmann resistivity and Eliashberg equations (22 atoms, 144 k-points, 18-point q-mesh, 3,888-point fine k- and q-mesh): 19 h on 60 vCPUs (Intel Xeon).", "Together these used 1162 vCPU-hours."]}}